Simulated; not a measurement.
{"formula": "K3MoCl6", "space_group": "P2_1/c", "property": "magnetic ground state among collinear orders", "method": {"name": "r²SCAN+U+rVV10 (U = 2.7 eV on Mo)", "program": "dft", "known_error": "On oxides and halides with a U in our tests, it told rightly whether a magnet has a net moment or is an antiferromagnet in 158 of 184, missed measured ordered moments by 0.3 μB on average, and gave an order to 10 of 11 that really have none. Its competing phases and elements may have used any of our builds. Put on one zero, their energies agreed within 0.13 meV per atom in nine of ten, but about one magnetic run in fifty ended in another state."}, "notes": ["The moments are spins alone, and a site's is that within a sphere whose radius is about 0.4 of its atom's shortest bond. That holds only a third to three quarters of a 4d or 5d ion's spin.", "A label such as Mo1 counts that element's sites, in the structure's order."], "caution": "Some of these results are doubtful; see the notes after them.", "values": {"magnetic_order": "antiferromagnetic", "kind_of_order_is_decided_in_this_method": true, "net_moment_μB_per_formula_unit": 0.0, "site_moments_μB": {"Mo1": [2.13, -2.13], "Mo2": [2.17, -2.17]}, "list_of_orders": [{"order": "the ground state's order (spins opposed in all of the Mo1–Mo1 pairs at 7.06 Å, all of the Mo2–Mo2 pairs at 7.06 Å, all of the Mo1–Mo2 pairs at 7.20 Å and none at 7.35 Å)", "energy_meV_per_magnetic_atom": -0.9}, {"order": "spins opposed in all of the Mo1–Mo1 pairs at 7.06 Å, all of the Mo2–Mo2 pairs at 7.06 Å, half of the Mo1–Mo2 pairs at 7.20 Å and half at 7.35 Å", "energy_meV_per_magnetic_atom": -0.7}, {"order": "spins opposed in half of the Mo1–Mo1 pairs at 7.06 Å, half of the Mo2–Mo2 pairs at 7.06 Å, half of the Mo1–Mo2 pairs at 7.20 Å and half at 7.35 Å", "energy_meV_per_magnetic_atom": -0.6}, {"order": "parallel spins", "energy_meV_per_magnetic_atom": 0}]}, "structure": {"cell": {"a": 12.629, "b": 7.528, "c": 11.953, "beta": 108.36}, "sites": [["K", "4e", 0.0947, 0.0549, 0.355], ["K", "4e", 0.317, 0.5681, 0.2644], ["K", "4e", 0.3181, 0.0706, 0.1143], ["Mo", "2a", 0, 0, 0], ["Mo", "2d", 0.5, 0, 0.5], ["Cl", "4e", 0.0947, 0.2244, 0.5999], ["Cl", "4e", 0.1215, 0.0022, 0.8752], ["Cl", "4e", 0.1317, 0.6818, 0.6524], ["Cl", "4e", 0.3473, 0.7021, 0.0057], ["Cl", "4e", 0.3507, 0.2094, 0.3931], ["Cl", "4e", 0.5004, 0.1357, 0.6895]], "relaxed_in": "r²SCAN+U+rVV10 (U = 2.7 eV on Mo)", "starting_structure": "a calculated one from the Materials Project"}, "ground_state": {"method": "r²SCAN+U+rVV10", "program": "dft", "energy_above_hull_meV_per_atom": 0}, "notes_on_the_results": {"notes": ["By their coarse meshes of k-points, the list's energies can be several meV off.", "Only estimates put some other structures of this formula higher, so one may still be lower. They rest partly on a stored DFT result in the DFT code's r²SCAN+U, shifted by a fit to the scale of the DFT code's r²SCAN+U+rVV10, and partly on a structure that a learned potential relaxed, and DFT didn't.", "Spins are opposed in all of the Mo1–Mo1 pairs at 7.06 Å and in all of the Mo2–Mo2 pairs at 7.06 Å. The spins form alternating (001) layers, 5.7 Å apart. With its spins parallel, the net moment is 3.00 μB per formula unit, which counts the spin outside the spheres too. The spins lie 7.1 Å or more apart and hardly couple, so they would be paramagnetic at all but the lowest temperatures.", "This is the lowest state found from 17 collinear starts. The list's distances and energies, per Mo, are from rougher runs with fewer k-points, on the structure relaxed from parallel spins. With the full k-points, and relaxed only where that promised a gain, this state lies 0.9 meV per Mo below parallel spins. Relaxing this order promised next to no gain, so its structure is the one to which the parallel start relaxed. The list leaves out further states, from −0.6 up.", "The gap in r²SCAN+U+rVV10 may be too narrow, but a U on Mo or W can also open a gap in a crystal that is really a metal."]}}